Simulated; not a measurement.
{"fragment": "MoH2Cp2", "formula": "MoC10H12", "abbreviations": {"Cp": "cyclopentadienyl, C5H5"}, "face": "hexagonal MoSi₂(10-11)", "about": "Part of a network of reactions for the thermal atomic layer deposition of MoSi2 on itself. The slab was cut from the crystal at rev-vdW-DF2's lattice (a = 4.612, c = 6.600 Å), and is 6.8 Å thick, with its lowest 45% of atoms held and Si outermost. In rev-vdW-DF2 it had the lowest surface energy, by only 0.7%, of 24 endings of 6 low-index faces that aren't polar, each in its smallest cell, at chemical potentials midway between those of the film's equilibria with its two neighbouring solids. In rev-vdW-DF2's tests of this slab with Cl, CO and an adatom, a finer k-mesh than the energies' moved an energy of adsorption by up to 0.02 eV (1.5%), a wider cell (where the site was the same) by 0.02 eV (1.3%), and more held layers by 0.03 eV (2.0%), where the percentages are of those energies' mean size. The solid MoSi2 of a cycle's reactions is the usual form, against which this one's static energy is +0.028 eV an atom in rev-vdW-DF2. The film is taken to be this form of the crystal, though it may grow in another, or be amorphous.", "method": "Plane-wave PAW DFT. rev-vdW-DF2 made the structures and vibrations, from starts that learned potentials proposed, and r²SCAN+rVV10, optB88-vdW and RPBE are single points on those structures. optB88-vdW is close kin to rev-vdW-DF2, so their agreement shows little, and RPBE has no dispersion, so it binds large fragments too weakly. A star marks what is adsorbed. Each fragment is alone in its cell on a clean face, where a film that grows is crowded and rough. Energies are electronic, with no zero-point energy unless they say so. The slab is Mo30Si70, with its lowest 45 atoms held, in a cell of 1.78 nm² by 25 Å, with a dipole correction. Its k-mesh is 2×2 shifted for structures and 2×2 shifted for energies, which are extrapolated from a Gaussian smearing of 0.2 eV. Each energy had a search for lower electronic states. rev-vdW-DF2's also tested for a magnet, and the other methods have spin only where it found one. Free molecules and solids were relaxed in rev-vdW-DF2 too, in cells and meshes of their own, and each method has one cutoff for them and the slab. Atoms count as bonded within 1.22 times the sum of their covalent radii plus 0.1 Å, and hollows of different stacking aren't told apart. Wavenumbers are with the slab held still, so by the reduced mass the stretch of a bond to one of its atoms is too low, by up to about half where that atom is much the lighter.", "search": "The learned potential PET-MAD relaxed 112 starts, which were made by bringing the free molecule down onto the face, and as that could put its centre on the slab, 72 more that were docked. It then tried 96 changes to the lowest. Another learned potential relaxed 144 more starts. DFT relaxed 4 of the proposed structures. Its metal stayed off the slab. ", "known_errors": ["Against 9 binding energies of H, O and small molecules on Ru, Rh and Ir, derived from measurements, the mean absolute error was 0.33 eV (29% of the mean size) in rev-vdW-DF2, 0.49 (43%) in r²SCAN+rVV10, 0.33 (29%) in optB88-vdW and 0.29 (25%) in RPBE. In rev-vdW-DF2, all of them were too strong. RPBE's error is mostly that of NH₃ and two alkanes, which it binds too weakly or not at all. In rev-vdW-DF2, 7 differences between them of over 0.2 eV (0.61 on average) were 25% off, and 100% had the right sign. So rev-vdW-DF2 missed our pass mark (0.2 eV and 25%, with differences under 50% off and 85% right in sign). Trends between faces are barely tested. No measured case had a halogen, a precursor or a large ligand, or was on Mo or a compound.", "In all 26 whole reactions that were checked against tabulated enthalpies (of metal halides, carbonyls and RuO₄), all four methods put the way from the gaseous precursor to the film too far uphill, by a mean 1.6 to 1.9 eV a molecule (47% to 57% of the mean size). Their spread doesn't show this error, and how it's shared among the steps is unknown.", "A random 75 early fragments were searched again, about three times as hard and from another seed. In rev-vdW-DF2 that found a state over 0.1 eV lower (3% of a mean formation energy) in 6 of them, by at most 0.8 eV. The larger ones among them had had about 50 to 65 starts on PET-MAD, where later ones have 112."], "first_starts_that_became_something_else_on_PET-MAD": {"MoCp2(H2)*": 6}, "adsorption_energy_eV": {"reaction": "MoH2Cp2(g) → MoH2Cp2*", "rev-vdW-DF2": -1.24, "r²SCAN+rVV10": -1.33, "optB88-vdW": -1.34, "RPBE": 0.03, "range": "1.37 eV, 139% of their mean size (0.10 eV without RPBE)", "signs": "too near zero to tell"}, "formation_energy_eV": {"reaction": "Mo(solid) + 10 CH4(g) → MoH2Cp2* + 14 H2(g)", "rev-vdW-DF2": 10.55, "r²SCAN+rVV10": 11.84, "optB88-vdW": 10.44, "RPBE": 13.14, "range": "2.70 eV, 23% of their mean size (1.40 eV without RPBE)", "signs": "agree"}, "desorption": {"about": "Whole, by detailed balance with an ideal gas, assuming that every collision sticks with no barrier, on 15 sites a nm². It may react sooner. The adsorbate's atoms vibrate harmonically on a rigid slab, with imaginary modes and those under 50 cm⁻¹ raised to that, which understates the entropy of what is loosely bound.", "°C": [200, 300, 400], "rev-vdW-DF2_zero_point_change_on_adsorbing_eV": -0.01, "free_energy_of_adsorption_at_10_Pa_eV": {"rev-vdW-DF2": [0.08, 0.34, 0.6], "r²SCAN+rVV10": [-0.02, 0.25, 0.51], "optB88-vdW": [-0.03, 0.24, 0.5]}, "log10_rate_constant_per_s": {"rev-vdW-DF2": [4.5, 6.7, 8.2], "r²SCAN+rVV10": [3.5, 5.9, 7.5], "optB88-vdW": [3.4, 5.8, 7.4], "range": [1.1, 0.9, 0.8]}, "unbound_at_this_structure_or_too_weakly_bound_for_a_rate_in": ["RPBE"]}, "in_rev-vdW-DF2": {"bonded": "H to 1 Si", "bonds_to_the_slab_Å": {"H23–Si(s)": [1.74]}, "own_bonds_Å": {"Mo1–C2": 2.34, "Mo1–C4": 2.3, "C2–C4": 1.42, "Mo1–C6": 2.25, "C4–C6": 1.44, "Mo1–C8": 2.27, "C6–C8": 1.44, "Mo1–C10": 2.33, "C2–C10": 1.42, "C8–C10": 1.43, "Mo1–C12": 2.31, "Mo1–C14": 2.27, "C12–C14": 1.43, "Mo1–C16": 2.25, "C14–C16": 1.44, "Mo1–C18": 2.29, "C16–C18": 1.44, "Mo1–C20": 2.35, "C12–C20": 1.42, "C18–C20": 1.42, "Mo1–H22": 1.7, "Mo1–H23": 1.83}, "bader_charge_e": 0.0, "bader_charges_e": {"Mo1": 1.28, "C2": -0.12, "C4": -0.14, "C6": -0.14, "C8": -0.14, "C10": -0.11, "C12": -0.14, "C14": -0.15, "C16": -0.14, "C18": -0.13, "C20": -0.09}, "work_function_eV": {"clean": 5.08, "with_it": 4.02}, "largest_move_of_a_slab_atom_Å": 0.11, "wavenumbers_cm-1": "33 41 47 70 74 79 85 132 174 301 319 336 367 409 418 485 583 590 594 595 620 716 757 775 790 793 803 820 825 826 828 856 858 889 897 926 940 980 982 995 1001 1033 1042 1049 1051 1103 1104 1236 1239 1331 1339 1356 1357 1401 1402 1407 1410 1454 1827 3085 3111 3139 3141 3144 3147 3150 3154 3160 3164", "poses_and_their_eV_above_it_on_the_structures_mesh": [["H to 1 Si", 0.0], ["Mo to 1 Si", 0.11], ["Mo to 1 Si", 0.14]], "structure_Å": "Mo1 0.00 0.00 3.03; C2 -1.93 1.20 2.48; H3 -2.26 1.27 1.44; C4 -2.27 0.14 3.36; H5 -2.96 -0.67 3.14; C6 -1.57 0.38 4.59; H7 -1.65 -0.22 5.50; C8 -0.79 1.58 4.45; H9 -0.19 2.06 5.21; C10 -1.03 2.08 3.13; H11 -0.59 2.98 2.70; C12 1.49 -1.61 2.31; H13 1.68 -1.75 1.25; C14 0.44 -2.23 3.06; H15 -0.24 -2.99 2.68; C16 0.53 -1.71 4.39; H17 -0.10 -2.00 5.23; C18 1.63 -0.78 4.45; H19 1.96 -0.22 5.33; C20 2.22 -0.74 3.16; H21 3.07 -0.13 2.87; H22 1.07 1.21 2.51; H23 -0.30 -0.16 1.24; Si(s) -0.07 -0.15 -0.49"}, "run_times": ["a search for a fragment's poses with the learned potential PET-MAD (123 atoms): 1,763 s on 16 vCPUs (AMD EPYC).", "relaxations with a learned potential, and not DFT (123 atoms): 30 s on one shared H100.", "rev-vdW-DF2 relaxation of a slab, 5 runs (100 to 123 atoms): 159 to 1,344 s each on 16 vCPUs (AMD EPYC, Intel Xeon).", "rev-vdW-DF2 single point on a slab, with a search for lower electronic states, 3 runs (100 to 123 atoms): 22 to 307 s each on 16 vCPUs (AMD EPYC, Intel Xeon).", "r²SCAN+rVV10 single point on a slab, with a search for lower electronic states, 2 runs (100 to 123 atoms): 117 to 261 s each on 16 vCPUs (AMD EPYC, Intel Xeon).", "optB88-vdW single point on a slab, with a search for lower electronic states, 2 runs (100 to 123 atoms): 34 to 42 s each on 16 vCPUs (AMD EPYC).", "RPBE single point on a slab, with a search for lower electronic states, 2 runs (100 to 123 atoms): 27 to 67 s each on 16 vCPUs (AMD EPYC, Intel Xeon).", "rev-vdW-DF2 force constants of an adsorbate by finite differences in the DFT code, 4 runs (123 atoms): 761 to 1,045 s each on 16 vCPUs (AMD EPYC, Intel Xeon)."]}